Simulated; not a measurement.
{"formula": "AgZn2InTe4", "space_group": "I-42m", "property": "point defect", "of": {"defect": "Nd on Ag's site"}, "method": {"name": "r²SCAN+rVV10 supercell at one k-point, searched from several starting structures in PBEsol, corrected for its size, and set against HSE06's band edges, with the 4f electrons of Nd held in the core, as many as Nd³⁺ has", "program": "VASP 6.6.1, with our DFT code for the band edges and the permittivity, and pydefect 0.10.1 for the correction", "known_error": "This sort of defect wasn't checked systematically, but donors' levels deeper than 0.1 eV were 0.4 eV from measured ones on average, and anion vacancies' 0.6 eV; any level at which the 4f shell of Nd gains or loses an electron is missing, and so is any charge that needs one; formation energies were 0.5 eV off for Schottky and Frenkel pairs, nearly all in halides, and a like calculation of neutral oxygen vacancies was 0.8 eV off."}, "notes": ["Charges from +2 to −2 were calculated, in a supercell of 48 atoms whose images lie 11.7 Å apart. There, at one mean-value k-point, away from Γ, VASP relaxed 18 defect structures with PBEsol, and then, with r²SCAN+rVV10, the best at each charge that the defect held. A relaxation stops, often at its first step in the second functional, once it is predicted to gain under 4 meV more in the first or 8 meV in the second, and that gain is counted. One that runs out of steps may have up to 50 meV left. The size correction (after Kumagai and Oba) uses a static permittivity of 11.1 to 11.4 by axis.", "Only the nearest neighbours are listed, so longer bonds may be left out.", "The remaining notes are on the crystal's structure and ground state.", "r²SCAN+rVV10 puts Cu's and Ag's filled d levels too high, so such a compound's gap is typically 0.6 to 1.1 eV too narrow, and can close.", "With spin–orbit coupling a gap in r²SCAN+rVV10 is usually too narrow, so it needn't be nearer the real one than the gap without."], "caution": "Some of these results are doubtful; see the notes after them.", "values": {"stable_charges": null, "transition_levels": null, "formation_energy_with_fermi_level_at_valence_band_top_eV": null, "formation_energy_with_fermi_level_in_mid_gap_eV": null}, "structure": {"cell": {"a": 6.259, "c": 12.526}, "sites": [["Ag", "2a", 0, 0, 0], ["Zn", "4d", 0, 0.5, 0.25], ["In", "2b", 0, 0, 0.5], ["Te", "8i", 0.2472, 0.2472, 0.1335]], "relaxed_in": "r²SCAN+rVV10", "starting_structure": "a calculated one from the Materials Project"}, "ground_state": {"method": "r²SCAN+rVV10", "program": "our DFT code", "energy_above_hull_meV_per_atom": 10, "magnetic_order": "none"}, "notes_on_the_results": {"notes": ["The band edges are HSE06's, by our DFT code, 1.5 eV apart. Aligned by the mean electrostatic potential, HSE06's valence-band top lies 0.26 eV below r²SCAN+rVV10's, and its conduction-band bottom 0.20 eV above r²SCAN+rVV10's, whose gap is 1.07 eV with the supercell's settings. These values leave out spin–orbit coupling, which narrows the ground state's gap by 0.24 eV. Unless it is said below, a deep level stays put while those edges move, so its depth changes by that edge's shift.", "The defect's levels aren't settled, since at a charge of −2 the whole cell rearranged. Started from the same rearrangement, the perfect supercell gains nothing that matters in PBEsol, so the rearrangement is the defect's own, and reaches too far for this cell.", "The study goes on without counting those runs of the defect, so none of the numbers below is settled. That leaves no calculated state at a charge of −2, though one there may be stable. It may lie far lower, so any formation energy below may be far too high, and any charge beyond those that were calculated is a guess. As the Fermi level rises through the gap, the defect's charge goes from +2 to 0. (+2/0) lies 1.07 eV above the valence-band top and 0.46 eV below the conduction-band bottom. It takes more than one electron at once, but there the charge +1 lies 0.04 eV higher, so near that a negative U isn't shown.", "At a charge of +2, it has 4 Te at 3.00 Å, where Ag had 4 Te at 2.75 Å. At a charge of 0, it has 4 Te at 2.96 to 3.22 Å and 1 In at 3.12 Å, where Ag had 4 Te at 2.75 Å, and lies 0.9 Å off the site, and one Te atom has moved 0.8 Å off its site.", "Formation energy, not settled: 2.69 eV with the Fermi level in mid-gap (1.16 eV at the valence-band top and 3.30 eV at the conduction-band bottom), under the conditions of growth that favour the defect most, with chemical potentials, counted from the elements at 0 K, of −3.83 eV for Nd and 0.00 eV for Ag, in equilibrium with elemental Ag, solid ZnTe from the Materials Project, solid AgInTe₂ from the Materials Project, solid Nd₅Te₉ (structure by analogy) and solid ZnIn₂Te₄ from the Materials Project. These energies put the crystal 10 meV per atom above its competing phases of other formulas, which is within the functional's error, so it is taken as level with them, which narrows the chemical potentials' range or fixes them.", "At a charge of 0 the defect can capture a hole from the valence-band top, which frees 1.02 eV. Its luminescence isn't settled, since its levels aren't, so these numbers are only for information. The atoms then move, by 10.2 amu^½ Å in mass-weighted distance, and give 0.44 eV to phonons, so the emission peaks at 0.59 eV. Of that relaxation, 0.06 eV is the correction for the cell's size, mostly for the ions' polarisation beyond it. The motion and its forces are only those within the cell. By the forces that set off that motion, the phonons' mean energy is 12 meV, and so the Huang–Rhys factor is 35. That makes the band 0.17 eV wide at half its height in the cold, and 0.36 eV at 300 K. The two states' parabolas cross 0.20 eV up, which is the classical barrier to capture without light. Any error in HSE06's gap passes into these energies. This capture is at the level (+1/0), 1.02 eV above the valence-band top and 0.51 eV below the conduction-band bottom. That isn't among the levels above, since the state at a charge of +1 misses being stable by 0.04 eV where it comes nearest. In that state, with one unpaired electron and 81% of the atoms' spin on three Te, one Nd and one In, it has 4 Te at 2.98 to 3.38 Å and 1 In at 3.31 Å, where Ag had 4 Te at 2.75 Å, and lies 1.1 Å off the site.", "At a charge of −2 at least one starting structure didn't settle, or rearranged the whole cell, and is left out. The 4f electrons of Nd are held in the core, so any band edge, level or trapping that they would bring is left out.", "These further numbers aren't settled. A state at a charge of −2 isn't counted, since the whole cell rearranged. If it is counted, then by r²SCAN+rVV10's own states, at +2, +1, 0, −1 and −2, the uncounted state at a charge of −2 misses being stable by 0.13 eV."]}, "run_times": {"this_property": ["Our DFT code, r²SCAN single point, 2 runs (8 atoms): 7 s (36 k-points) and 28 s (147 k-points) on 4 vCPUs.", "Our DFT code, r²SCAN single point with band energies, 2 runs (8 atoms, 36 k-points): 11 s (bands at 10 k-points) and 14 s (bands at 39 k-points) on 4 vCPUs (Intel Xeon 6975P-C).", "Our DFT code, HSE06 single point with band energies (8 atoms, 75 k-points, bands at 3 k-points): 88 s on 16 vCPUs (AMD EPYC).", "Our DFT code, r²SCAN single point with band energies (8 atoms, 75 k-points, bands at 4 k-points): 11 s on 4 vCPUs (AMD EPYC).", "Our DFT code, r²SCAN DFPT Γ-point phonons, permittivity and Born charges with their ground state (8 atoms, 5×5×5 k-mesh, 7×7×7 k-mesh for the density and further k-points of its own for the field's response): 1.7 min on 16 vCPUs (AMD EPYC).", "pydefect, finite-size charge corrections, 26 runs: 2 to 4 s each on 4 vCPUs, summing to 68 s.", "Its runs, timed or not, include those on the perfect crystal, and any on an element, but not those behind its hull of competing phases."]}}